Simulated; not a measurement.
{"formula": "Y2BC2", "space_group": "I4/mmm", "property": "Bader charges", "method": {"name": "r²SCAN, with Bader's analysis of the density", "program": "our DFT code", "known_error": "In our tests on over 100 crystals, our DFT code's and VASP's mean charges of an element differed by 0.01 e in the median, and by about 0.3 e at most, in perchlorates, where our DFT code's match a calculation with all the electrons."}, "notes": ["A Bader charge is not an oxidation state: in a salt it's usually smaller, and in an alloy it also counts how the atoms share the space.", "Our own script averages the atoms' charges, and gives any maximum of the density on a bond between two like atoms of a non-metal or metalloid to those atoms.", "Electrons between the atoms, as in an electride, count as an atom's unless the density has a maximum there."], "structure": {"cell": {"a": 3.619, "c": 11.04}, "sites": [["Y", "4e", 0, 0, 0.3512], ["B", "2a", 0, 0, 0], ["C", "4e", 0, 0, 0.1348]], "relaxed_in": "r²SCAN", "starting_structure": "a calculated one, made by putting other elements into a structure from the Materials Project or the Crystallography Open Database and relaxing it with the learned potential PET-OMat"}, "values": {"mean_charges_e": {"Y": 1.78, "B": 1.42, "C": -2.49}, "mean_basin_volumes_Å3": {"Y": 14.4, "B": 6.6, "C": 18.4}}, "ground_state": {"method": "r²SCAN", "program": "our DFT code", "energy_above_hull_meV_per_atom": 1, "magnetic_order": "none"}, "run_times": {"this_property": ["Our DFT code, r²SCAN single point with Bader charges (5 atoms, 1,200 k-points): 8 s on 4 vCPUs (AMD EPYC)."]}}